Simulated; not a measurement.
{"formula": "IrSbAs", "space_group": "P2_1/c", "property": "refractive index and optical absorption", "method": {"name": "r²SCAN by independent particles, moved to HSE06's gap, without excitons, local fields, phonons or spin–orbit coupling", "program": "dft", "known_error": "In our tests on 54 crystals with direct gaps over 1.2 eV, it missed the refractive index measured below the gap by 3% on average, while Abbe numbers were about a quarter too high, and absorption near the edge was often only half the measured."}, "notes": ["If p, d or f levels of Ir and Sb form a band edge, spin–orbit coupling mixes them, which can brighten a weak or forbidden transition, though not one that parity forbids.", "The onsets share the error of HSE06's gap. In our tests on nine compounds of Pd, Pt or Ir without moments, none an oxide, fluoride or chloride, HSE06 missed the measured gap by 0.3 eV on average, either way.", "Coordinates of k are in the reciprocal axes of the conventional cell."], "caution": "Some of these results are doubtful; see the notes after them.", "values": {"refractive_index_at_long_wavelengths": 4.17, "electronic_permittivity": 17.3, "refractive_index_at_589_nm": 4.88, "refractive_index_at_589_nm_by_polarisation": {"along b": 4.79, "at 20° from c": 4.86, "at 44° from a": 5.08}, "birefringence_at_long_wavelengths": 0.289, "birefringence_at_589_nm": 0.283, "abbe_number": null, "onset_of_direct_absorption_at_1_per_μm_eV": 1.48, "onset_above_band_gap_eV": 0.2, "onset_of_direct_absorption_at_10_per_μm_eV": 1.79, "direct_absorption_at_589_nm_per_μm": 27, "efficiency_of_an_ideal_solar_cell_0.5_μm_thick_by_direct_absorption_percent": 27.6}, "structure": {"cell": {"a": 6.383, "b": 6.344, "c": 6.442, "beta": 113.64}, "sites": [["Ir", "4e", 0.2153, 0.008, 0.204], ["Sb", "4e", 0.3459, 0.6276, 0.1301], ["As", "4e", 0.1524, 0.136, 0.8226]], "relaxed_in": "r²SCAN", "starting_structure": "a calculated one from the Alexandria database"}, "ground_state": {"method": "r²SCAN", "program": "dft", "energy_above_hull_meV_per_atom": 0, "magnetic_order": "none"}, "notes_on_the_results": {"notes": ["Every transition is moved up by 0.32 eV, which makes the least direct gap 1.35 eV, as in HSE06. The band gap in HSE06 is 1.28 eV, and without phonons nothing is absorbed between the two.", "The transition across r²SCAN's least direct gap, at the zone-boundary point k = (0.5, 0.5, −0.5), is forbidden or nearly so: its Kane energy 2|p|²/m is under 0.01 eV. The first transition at that point whose mean Kane energy is 1 eV or more lies 0.52 eV higher.", "The polarisations' onsets lie close together: their spread, from where one reaches 1 per μm to where all do, is 0.05 eV.", "Up to 8 eV, the mean ε₂, smoothed, has a peak of 26 at 4.1 eV.", "Light of 589 nm lies above the direct gap, so the index there is the real part of a complex one, which we haven't tested and which can change fast with the wavelength. The mean index doesn't rise from 656 nm to 486, where it is 5.34 and 4.57, so it has no Abbe number.", "Sunlight (AM1.5G) offers 36.3 mA/cm² above the band gap of 1.28 eV, of which a film 500 nm thick on a mirror, with no reflection at its front, absorbs 30.7 by direct transitions. With only the radiative loss of a perfect absorber with that gap, a film's efficiency would be 27.6%.", "Spin–orbit coupling, which is left out, narrows the least direct gap by 0.05 eV, and may move the onsets by as much.", "The remaining notes are on the crystal's structure and ground state.", "Without spin–orbit coupling, a narrow gap in r²SCAN of a compound of Sb, Te, Hg or Tl can be too wide as well as too narrow."]}, "run_times": {"this_property": ["HSE06 single point with band energies (12 atoms, 72 k-points, bands at 8 k-points): 66 s on 16 vCPUs (AMD EPYC).", "r²SCAN single point with independent-particle optics, 2 runs (12 atoms, 150 k-points): 36 s (1 k-point for the optics, 38 empty bands) and 15 min (67 empty bands) on 4 vCPUs (AMD EPYC).", "Together these used 81 vCPU-minutes."]}}